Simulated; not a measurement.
{"formula": "Ca2PdZn5", "space_group": "Cmcm", "property": "optical response and colour of a metal", "method": {"name": "r²SCAN", "program": "dft", "known_error": "In our tests on 21 metals, its reflectance near 633 nm missed the measured one by 4 percentage points in the median, but by 19 to 28 in copper, TiN and AuAl₂, and in an earlier test by 38 in VN."}, "notes": ["The spectrum is that of independent particles, without local fields or spin–orbit coupling. The free electrons' damping isn't calculated, but taken as 0.1 eV. The transitions between bands are smeared by 0.1 eV, and their lifetimes, which would smooth peaks and dips, are left out.", "A reflectance is a flat surface's at normal incidence, and the colour is that of its mirror reflection in daylight. They and ε are means over polarisations. The film is free-standing and has that mean ε, and the sunlight is AM1.5G. The sphere is far smaller than the wavelength, and a value for a range is a mean over photon energy.", "The lowest plasmon is taken as the first energy at which ε₁ rises through zero with an ε₂ under 2, or under 5 if that zero is sharp. The strongest peak of energy loss can lie far higher. Over 8 eV ε₁ often grazes zero, so the plasmon can be many eV wide, and another zero could have counted. Its energy hasn't been tested against measurement."], "values": {"unscreened_plasma_energy_of_free_electrons_eV": 4.32, "least_unscreened_plasma_energy_over_polarisations_eV": 3.92, "polarisation_of_plasmon_and_onset": "along c", "lowest_plasmon_eV": 10.6, "interband_onset_eV": null, "reflectance_percent": {"450 nm": 70, "550 nm": 73, "633 nm": 74, "650 nm": 75}, "permittivity_at_633_nm": {"ε1": -15, "ε2": 15}, "interband_ε2": {"0.5 eV": 102, "0.75 eV": 66, "1 eV": 55, "1.25 eV": 37, "1.5 eV": 26, "2 eV": 15, "3 eV": 6.2, "5 eV": 3.8}, "plasmonic_quality_−ε1/ε2_at_633_nm": 1.0, "colour_CIELAB": {"L*": 89, "a*": -1, "b*": 3, "C*": 3}, "sunlight_absorbed_by_an_opaque_piece_percent": 26, "daylight_through_a_10_nm_film_percent": 27, "width_of_hyperbolic_range_eV": 0.0, "absorption_of_a_small_sphere_in_water_um2_per_um3": {"400 to 700 nm": 19, "700 to 1350 nm": 3.3}, "mean_interband_ε2_from_800_to_2500_nm": 53}, "structure": {"cell": {"a": 4.337, "b": 15.944, "c": 8.92}, "sites": [["Ca", "4a", 0, 0, 0], ["Ca", "4c", 0, 0.1941, 0.25], ["Pd", "4c", 0, 0.5583, 0.25], ["Zn", "4c", 0, 0.3989, 0.25], ["Zn", "8f", 0, 0.1868, 0.6105], ["Zn", "8f", 0, 0.3469, 0.5197]], "relaxed_in": "r²SCAN", "starting_structure": "a calculated one from the Alexandria database"}, "ground_state": {"method": "r²SCAN", "program": "dft", "energy_above_hull_meV_per_atom": 53, "magnetic_order": "none"}, "notes_on_the_results": {"notes": ["The free electrons' plasma energy is 4.32 eV (4.4 along a, 3.9 along b and 4.7 along c). The plasmon is given for light polarised along c, where the crystal conducts best. With the transitions between bands, the lowest plasmon lies at 10.60 eV, where that polarisation's ε₁ rises through zero and ε₂, with the free electrons' part, is 0.76.", "For light polarised along c, the ε₂ of the transitions between bands is already over 1 at 0.3 eV, the lowest energy that is looked at, so no onset is given. A clear window, in which it stays under 1 just above the plasmon, is looked for only where the plasmon lies under 5 eV.", "At 633 nm, by axis, ε is −7.9 + 22i along a, −16 + 14i along b and −22 + 9.9i along c. Depending on the polarisation, it reflects 63% along a, 75% along b and 85% along c, a contrast of 22 points.", "The absorption of a small sphere of it in water has no strong, clear peak between 0.5 and 5 eV, but rises to 132 μm² per μm³ by 5 eV. The sphere's plasmon needs ε₁ near −3.5 and a small ε₂."]}, "run_times": {"this_property": ["r²SCAN single point with independent-particle optics (16 atoms, 240 k-points, 60-point k-mesh for the optics, 219 bands, k·p interpolation between the k-points): 46 s on 16 vCPUs (AMD EPYC)."]}}